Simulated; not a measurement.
{"material": "Bi(0001) on LiYF₄(112) (scheelite structure)", "family": "metal films on oxides and halides", "design": {"metal": "Bi(0001)", "substrate": "LiYF4(112)"}, "interface": "Bi(0001) on LiYF₄(112) (scheelite structure)", "metal_structure": "α-arsenic", "model": "A clean film on a clean face, at 0 K. It is strained to a common cell with at least six of its atoms to a layer, and never to a smaller one or a multiple of that, even where the two lattices match, so it usually meets the face at many different sites. The work of adhesion is the work to part them, or twice the metal's surface energy if that is less. The contact angle follows from it by the Young–Dupré equation.", "method": "r²SCAN+rVV10 with PAW at 450 eV, in the DFT code. The learned potential PET-MAD searched for the face's reconstruction and the film's placing, and DFT relaxed the lowest that it found, with the ceramic's lower half held and the film's outer layers rigid. There is no dipole correction. Each material's crystal and surface energy, and an insulator's band edges, were calculated once beforehand, and aren't among this design's timed runs.", "check_against_measurements": {"summary": "The work of adhesion was compared with published wetting, mostly read at second hand (Harding 1970, Ogino 1973, Li 1992, Gladkikh 2015, and others). Nearly all is of liquid drops, whose works were divided by 0.78, the median ratio of the liquids' measured tensions to the calculated surface energies. On 46 pairs, changes were 0.73 J/m² off, against 0.84 for predicting none, but changes of substrate alone were no better than predicting none, and Fe, Co and Ni on silica came out about 1 J/m² too low. So the least change is supported only for a change of metal. A single contact angle, fitted to all pairs, does better, at 0.60. Pairs that reacted in the laboratory were left out, though some are allowed here, such as Ti on MgO. The angle was not scored, and the height and the barrier are unchecked. Three pairs that were found later, on Y₂O₃ and BaTiO₃, were missed by 0.4 to 0.6 J/m², and leave those figures nearly as they are. Only 16 of the listed crystals were compared, so the rest are unchecked, as are films of Sb, Bi and compounds.", "properties": {"work of adhesion": {"bar": "missed, with an error in a change of 0.73 J/m² where at most 0.45 was allowed, and 73% of signs right where 80% were needed", "least_change_taken_as_resolved": "0.8 J/m²"}}, "failed": {"a work of adhesion's change between two substrates": "an error in a change of 0.68 J/m², against a bar of 0.45 and 0.60 for predicting no change"}}, "warnings": ["To fit the cell, the film is strained by over 7% in one direction, far more than a thick film would hold. The work to part is that strained film's, while the metal's surface energy, which sets the contact angle and caps the work of adhesion, is the unstrained one.", "There is no spin–orbit coupling, which weakens the bonds of metallic bismuth, and lowers the conduction edge of a compound of lead or bismuth."], "work_of_adhesion_J_per_m2": 0.22, "work_to_part_J_per_m2": 0.22, "work_to_part_before_sides_relax_J_per_m2": 0.23, "work_to_part_by_PET_MAD_J_per_m2": 0.12, "given_back_as_sides_relax_J_per_m2": {"film": 0.0, "ceramic": 0.01}, "contact_angle_degrees": 107, "metal_surface_energy_J_per_m2": 0.31, "ceramic_surface_energy_mean_of_both_faces_J_per_m2": 0.75, "first_layer_above_highest_ceramic_atom_angstrom": 2.69, "first_layer_to_nearest_ceramic_atom": {"Bi–F": {"least_angstrom": 3.26, "mean_angstrom": 3.47, "film_atoms": 8, "film_atoms_near_the_least": 6, "near_means_within_angstrom": 0.35}, "Bi–Li": {"least_angstrom": 3.88, "mean_angstrom": 4.32, "film_atoms": 8, "film_atoms_near_the_least": 4, "near_means_within_angstrom": 0.35}, "Bi–Y": {"least_angstrom": 3.93, "mean_angstrom": 4.4, "film_atoms": 8, "film_atoms_near_the_least": 3, "near_means_within_angstrom": 0.35}}, "in_the_top_angstrom_of_a_cell_of_the_bare_face": "4 F", "area_angstrom2": 140.8, "film_principal_strains": [0.0721, -0.0726], "angle_as_laid_between_film_shortest_in_plane_bond_and_face_shortest_repeat_degrees": 0.0, "k_mesh": [4, 2, 1], "electron_barrier_with_HSE06_edges_eV": 4.14, "ceramic_HSE06_gap_on_its_mesh_eV": 10.41, "barrier_range_over_the_middle_atoms_eV": 0.53, "barrier_definition": "The bulk's HSE06 conduction edge, lined up on the electrostatic potential at the slab's middle atoms, less the slab's r²SCAN+rVV10 Fermi level. The range is the span of those atoms' line-ups. That span is between single sites of a thin, relaxed slab, and isn't the mean's error. In 173 test designs the innermost atoms alone moved the mean by at most about 0.25 eV.", "bulk_HSE06_and_r2SCAN_edges_seconds_on_16_CPUs": 134, "crystals": ["LiYF₄ is indexed in I41/a, with a = 5.135 Å, c = 10.692 Å, as DFT relaxed it. It started from the Crystallography Open Database's entry 2001129, which PET-MAD relaxed first.", "Bi is indexed in R-3m, with a = 4.521 Å, c = 12.034 Å, as DFT relaxed it. It started from the Crystallography Open Database's entry 9009658, which PET-MAD relaxed first."], "structure_relaxed_by_PET_MAD": {"cell_angstrom": [[-7.261, 0.0, 0.0], [0.0, -19.387, 0.0], [0.0, 0.0, 32.027]], "elements": ["F", "F", "F", "F", "F", "F", "F", "F", "F", "F", "F", "F", "Li", "Li", "Li", "Li", "Li", "Li", "Y", "Y", "Y", "Y", "Y", "Y", "F", "F", "F", "F", "F", "F", "F", "F", "F", "F", "F", "F", "F", "F", "F", "F", "F", "F", "F", "F", "F", "F", "F", "F", "Li", "Li", "Li", "Li", "Li", "Li", "Y", "Y", "Y", "Y", "Y", "Y", "F", "F", "F", "F", "F", "F", "F", "F", "F", "F", "F", "F", "F", "F", "F", "F", "F", "F", "F", "F", "F", "F", "F", "F", "Li", "Li", "Li", "Li", "Li", "Li", "Y", "Y", "Y", "Y", "Y", "Y", "F", "F", "F", "F", "F", "F", "F", "F", "F", "F", "F", "F", "Bi", "Bi", "Bi", "Bi", "Bi", "Bi", "Bi", "Bi", "Bi", "Bi", "Bi", "Bi", "Bi", "Bi", "Bi", "Bi", "Bi", "Bi", "Bi", "Bi", "Bi", "Bi", "Bi", "Bi", "Bi", "Bi", "Bi", "Bi", "Bi", "Bi", "Bi", "Bi", "Bi", "Bi", "Bi", "Bi", "Bi", "Bi", "Bi", "Bi", "Bi", "Bi", "Bi", "Bi", "Bi", "Bi", "Bi", "Bi"], "positions_angstrom": [[-1.198, -12.116, 5.5], [-1.198, -5.653, 5.5], [-1.198, -18.578, 5.5], [-5.635, -11.895, 5.938], [-5.635, -5.433, 5.938], [-5.635, -18.358, 5.938], [-3.721, -7.757, 5.834], [-3.721, -1.295, 5.834], [-3.721, -14.22, 5.834], [-7.106, -8.415, 6.214], [-7.106, -1.952, 6.214], [-7.106, -14.877, 6.214], [-5.363, -7.232, 6.499], [-5.363, -0.77, 6.499], [-5.363, -13.695, 6.499], [-3.734, -10.655, 6.659], [-3.734, -4.193, 6.659], [-3.734, -17.118, 6.659], [-1.832, -7.395, 6.69], [-1.832, -0.933, 6.69], [-1.832, -13.858, 6.69], [-7.234, -10.68, 6.705], [-7.234, -4.217, 6.705], [-7.234, -17.142, 6.705], [-2.033, -9.696, 6.669], [-2.033, -3.234, 6.669], [-2.033, -16.159, 6.669], [-5.236, -9.964, 7.533], [-5.236, -3.502, 7.533], [-5.236, -16.426, 7.533], [-3.098, -12.146, 7.56], [-3.098, -5.683, 7.56], [-3.098, -18.608, 7.56], [-0.351, -12.516, 7.892], [-0.351, -6.054, 7.892], [-0.351, -18.978, 7.892], [-5.026, -7.472, 8.483], [-5.026, -1.01, 8.483], [-5.026, -13.934, 8.483], [-2.23, -7.755, 8.842], [-2.23, -1.293, 8.842], [-2.23, -14.218, 8.842], [-0.229, -9.855, 8.804], [-0.229, -3.393, 8.804], [-0.229, -16.317, 8.804], [-3.422, -10.306, 9.544], [-3.422, -3.844, 9.544], [-3.422, -16.768, 9.544], [-1.815, -9.35, 9.684], [-1.815, -2.888, 9.684], [-1.815, -15.813, 9.684], [0.0, -12.582, 9.683], [0.0, -6.119, 9.683], [0.0, -19.044, 9.683], [-5.446, -9.35, 9.684], [-5.446, -2.888, 9.684], [-5.446, -15.813, 9.684], [-3.631, -12.582, 9.683], [-3.631, -6.119, 9.683], [-3.631, -19.044, 9.683], [-5.654, -11.621, 9.837], [-5.653, -5.157, 9.842], [-5.657, -18.079, 9.839], [-1.584, -12.085, 10.592], [-1.586, -5.643, 10.618], [-1.59, -18.56, 10.614], [-6.836, -7.707, 10.552], [-6.843, -1.245, 10.544], [-6.856, -14.179, 10.551], [-4.05, -8.002, 10.907], [-4.05, -1.536, 10.902], [-4.068, -14.451, 10.919], [-1.474, -9.412, 11.51], [-1.469, -2.985, 11.51], [-1.493, -15.902, 11.523], [-5.99, -9.795, 11.826], [-5.984, -3.321, 11.829], [-5.988, -16.251, 11.837], [-3.845, -11.946, 11.862], [-3.842, -5.519, 11.873], [-3.862, -18.421, 11.861], [-7.046, -12.266, 12.74], [-7.038, -5.792, 12.765], [-7.072, -18.714, 12.77], [-5.383, -11.311, 12.676], [-5.357, -4.826, 12.683], [-5.397, -17.789, 12.676], [-3.693, -8.235, 12.845], [-3.711, -1.774, 12.839], [-3.759, -14.729, 12.869], [-1.845, -11.267, 12.672], [-1.856, -4.815, 12.708], [-1.882, -17.744, 12.714], [-7.24, -8.082, 12.684], [-7.261, -1.621, 12.672], [-7.267, -14.559, 12.69], [-1.98, -7.094, 13.199], [-2.013, -0.651, 13.132], [-1.996, -13.535, 13.171], [-5.341, -7.764, 13.597], [-5.355, -1.259, 13.569], [-5.391, -14.239, 13.65], [-3.399, -10.029, 13.513], [-3.454, -3.572, 13.482], [-3.455, -16.505, 13.527], [-0.594, -9.837, 13.913], [-0.614, -3.345, 13.926], [-0.648, -16.279, 13.937], [-5.869, -16.556, 16.576], [-9.557, -14.148, 16.608], [-5.934, -21.428, 16.618], [-9.523, -18.92, 16.614], [-5.923, -26.26, 16.642], [-9.532, -23.895, 16.632], [-5.898, -31.101, 16.596], [-9.562, -28.694, 16.619], [-6.98, -18.957, 18.198], [-10.636, -16.538, 18.237], [-7.01, -23.841, 18.248], [-10.627, -21.4, 18.147], [-7.026, -28.7, 18.214], [-10.652, -26.291, 18.248], [-6.999, -14.145, 18.171], [-10.641, -31.115, 18.226], [-7.724, -16.576, 20.903], [-4.093, -14.152, 20.903], [-7.724, -21.422, 20.903], [-4.093, -18.999, 20.903], [-7.724, -26.269, 20.903], [-4.093, -23.846, 20.903], [-7.724, -31.116, 20.903], [-4.093, -28.692, 20.903], [-5.304, -16.576, 22.515], [-8.934, -14.152, 22.515], [-5.304, -21.422, 22.515], [-8.934, -18.999, 22.515], [-5.304, -26.269, 22.515], [-8.934, -23.846, 22.515], [-5.304, -31.116, 22.515], [-8.934, -28.692, 22.515], [-6.514, -18.999, 24.914], [-10.145, -16.576, 24.914], [-6.514, -23.846, 24.914], [-10.145, -21.422, 24.914], [-6.514, -28.692, 24.914], [-10.145, -26.269, 24.914], [-6.514, -14.152, 24.914], [-10.145, -31.116, 24.914], [-7.724, -16.576, 26.527], [-4.093, -14.152, 26.527], [-7.724, -21.422, 26.527], [-4.093, -18.999, 26.527], [-7.724, -26.269, 26.527], [-4.093, -23.846, 26.527], [-7.724, -31.116, 26.527], [-4.093, -28.692, 26.527]]}, "structure_relaxed_by_DFT": {"cell_angstrom": [[-7.261, 0.0, 0.0], [0.0, -19.387, 0.0], [0.0, 0.0, 32.027]], "elements": ["F", "F", "F", "F", "F", "F", "F", "F", "F", "F", "F", "F", "Li", "Li", "Li", "Li", "Li", "Li", "Y", "Y", "Y", "Y", "Y", "Y", "F", "F", "F", "F", "F", "F", "F", "F", "F", "F", "F", "F", "F", "F", "F", "F", "F", "F", "F", "F", "F", "F", "F", "F", "Li", "Li", "Li", "Li", "Li", "Li", "Y", "Y", "Y", "Y", "Y", "Y", "F", "F", "F", "F", "F", "F", "F", "F", "F", "F", "F", "F", "F", "F", "F", "F", "F", "F", "F", "F", "F", "F", "F", "F", "Li", "Li", "Li", "Li", "Li", "Li", "Y", "Y", "Y", "Y", "Y", "Y", "F", "F", "F", "F", "F", "F", "F", "F", "F", "F", "F", "F", "Bi", "Bi", "Bi", "Bi", "Bi", "Bi", "Bi", "Bi", "Bi", "Bi", "Bi", "Bi", "Bi", "Bi", "Bi", "Bi", "Bi", "Bi", "Bi", "Bi", "Bi", "Bi", "Bi", "Bi", "Bi", "Bi", "Bi", "Bi", "Bi", "Bi", "Bi", "Bi", "Bi", "Bi", "Bi", "Bi", "Bi", "Bi", "Bi", "Bi", "Bi", "Bi", "Bi", "Bi", "Bi", "Bi", "Bi", "Bi"], "positions_angstrom": [[-1.198, -12.116, 5.5], [-1.198, -5.653, 5.5], [-1.198, -18.578, 5.5], [-5.635, -11.895, 5.938], [-5.635, -5.433, 5.938], [-5.635, -18.358, 5.938], [-3.721, -7.757, 5.834], [-3.721, -1.295, 5.834], [-3.721, -14.22, 5.834], [-7.106, -8.415, 6.214], [-7.106, -1.952, 6.214], [-7.106, -14.877, 6.214], [-5.363, -7.232, 6.499], [-5.363, -0.77, 6.499], [-5.363, -13.695, 6.499], [-3.734, -10.655, 6.659], [-3.734, -4.193, 6.659], [-3.734, -17.118, 6.659], [-1.832, -7.395, 6.69], [-1.832, -0.933, 6.69], [-1.832, -13.858, 6.69], [-7.234, -10.68, 6.705], [-7.234, -4.217, 6.705], [-7.234, -17.142, 6.705], [-2.033, -9.696, 6.669], [-2.033, -3.234, 6.669], [-2.033, -16.159, 6.669], [-5.236, -9.964, 7.533], [-5.236, -3.502, 7.533], [-5.236, -16.426, 7.533], [-3.098, -12.146, 7.56], [-3.098, -5.683, 7.56], [-3.098, -18.608, 7.56], [-0.351, -12.516, 7.892], [-0.351, -6.054, 7.892], [-0.351, -18.978, 7.892], [-5.026, -7.472, 8.483], [-5.026, -1.01, 8.483], [-5.026, -13.934, 8.483], [-2.23, -7.755, 8.842], [-2.23, -1.293, 8.842], [-2.23, -14.218, 8.842], [-0.229, -9.855, 8.804], [-0.229, -3.393, 8.804], [-0.229, -16.317, 8.804], [-3.422, -10.306, 9.544], [-3.422, -3.844, 9.544], [-3.422, -16.768, 9.544], [-1.815, -9.35, 9.684], [-1.815, -2.888, 9.684], [-1.815, -15.813, 9.684], [0.0, -12.582, 9.683], [0.0, -6.119, 9.683], [0.0, -19.044, 9.683], [-5.446, -9.35, 9.684], [-5.446, -2.888, 9.684], [-5.446, -15.813, 9.684], [-3.631, -12.582, 9.683], [-3.631, -6.119, 9.683], [-3.631, -19.044, 9.683], [-5.654, -11.62, 9.788], [-5.654, -5.156, 9.806], [-5.656, -18.079, 9.791], [-1.591, -12.076, 10.558], [-1.591, -5.644, 10.594], [-1.596, -18.56, 10.588], [-6.843, -7.715, 10.532], [-6.85, -1.254, 10.52], [-6.863, -14.189, 10.529], [-4.047, -8.0, 10.88], [-4.048, -1.536, 10.873], [-4.065, -14.451, 10.893], [-1.468, -9.429, 11.485], [-1.449, -3.0, 11.481], [-1.476, -15.924, 11.496], [-5.983, -9.806, 11.797], [-5.971, -3.325, 11.806], [-5.982, -16.261, 11.812], [-3.857, -11.941, 11.83], [-3.845, -5.508, 11.843], [-3.867, -18.413, 11.832], [-7.058, -12.271, 12.692], [-7.051, -5.791, 12.73], [-7.082, -18.701, 12.744], [-5.374, -11.296, 12.719], [-5.361, -4.831, 12.68], [-5.369, -17.758, 12.73], [-3.677, -8.248, 12.849], [-3.698, -1.769, 12.828], [-3.738, -14.716, 12.875], [-1.845, -11.277, 12.664], [-1.854, -4.809, 12.713], [-1.882, -17.746, 12.716], [-7.242, -8.088, 12.678], [-7.25, -1.613, 12.666], [-7.263, -14.566, 12.684], [-1.978, -7.095, 13.149], [-2.007, -0.654, 13.068], [-2.005, -13.542, 13.086], [-5.329, -7.756, 13.504], [-5.334, -1.2, 13.472], [-5.381, -14.212, 13.579], [-3.402, -10.034, 13.472], [-3.449, -3.548, 13.431], [-3.468, -16.499, 13.475], [-0.566, -9.858, 13.858], [-0.592, -3.339, 13.876], [-0.652, -16.275, 13.905], [-5.728, -16.582, 16.541], [-9.41, -14.135, 16.574], [-5.796, -21.432, 16.623], [-9.383, -18.942, 16.567], [-5.768, -26.234, 16.648], [-9.385, -23.927, 16.625], [-5.757, -31.093, 16.56], [-9.416, -28.663, 16.638], [-6.838, -18.961, 18.197], [-10.476, -16.552, 18.196], [-6.859, -23.841, 18.274], [-10.46, -21.414, 18.135], [-6.848, -28.698, 18.217], [-10.496, -26.277, 18.288], [-6.836, -14.15, 18.144], [-10.489, -31.116, 18.209], [-7.805, -16.574, 20.767], [-4.174, -14.15, 20.767], [-7.805, -21.42, 20.767], [-4.174, -18.997, 20.767], [-7.805, -26.267, 20.767], [-4.174, -23.844, 20.767], [-7.805, -31.114, 20.767], [-4.174, -28.69, 20.767], [-5.385, -16.574, 22.38], [-9.015, -14.15, 22.38], [-5.385, -21.42, 22.38], [-9.015, -18.997, 22.38], [-5.385, -26.267, 22.38], [-9.015, -23.844, 22.38], [-5.385, -31.114, 22.38], [-9.015, -28.69, 22.38], [-6.595, -18.997, 24.778], [-10.226, -16.574, 24.778], [-6.595, -23.844, 24.778], [-10.226, -21.42, 24.778], [-6.595, -28.69, 24.778], [-10.226, -26.267, 24.778], [-6.595, -14.15, 24.778], [-10.226, -31.114, 24.778], [-7.805, -16.574, 26.391], [-4.174, -14.15, 26.391], [-7.805, -21.42, 26.391], [-4.174, -18.997, 26.391], [-7.805, -26.267, 26.391], [-4.174, -23.844, 26.391], [-7.805, -31.114, 26.391], [-4.174, -28.69, 26.391]]}, "run_times": ["search of a film's placings with PET-MAD (156 atoms): 118 s on 16 vCPUs (AMD EPYC).", "r²SCAN+rVV10 relaxation of a slab, 5 runs (48 to 156 atoms): 93 to 459 s each on 16 vCPUs (AMD EPYC, Intel Xeon).", "r²SCAN+rVV10 levels of a slab (156 atoms): 122 s on 16 vCPUs (AMD EPYC)."]}